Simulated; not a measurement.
{"formula": "Cu6TaNbSe8", "space_group": "F-43m", "property": "point defect", "of": {"defect": "Ta vacancy"}, "method": {"name": "r²SCAN supercell at one k-point, searched from several starting structures in PBEsol, corrected for its size, and set against HSE06's band edges", "program": "VASP 6.6.1, with our DFT code for the band edges and the permittivity, and pydefect 0.10.1 for the correction"}, "notes": ["At a charge of −3 or above, the vacancy's holes can bond the anions around it in many ways. So further starting structures brought those anions together, or moved one towards the empty site. The most promising new structures, if any, were also relaxed in r²SCAN, and count where it finds them clearly lower. A still lower one isn't ruled out.", "The remaining notes are on the crystal's structure and ground state.", "r²SCAN puts Cu's and Ag's filled d levels too high, so such a compound's gap is typically 0.6 to 1.1 eV too narrow, and can close."], "caution": "Some of these results are doubtful; see the notes after them.", "structure": {"cell": {"a": 11.33}, "sites": [["Cu", "24f", 0.2503, 0, 0], ["Ta", "4a", 0, 0, 0], ["Nb", "4b", 0.5, 0.5, 0.5], ["Se", "16e", 0.1245, 0.1245, 0.1245], ["Se", "16e", 0.6247, 0.6247, 0.6247]], "relaxed_in": "r²SCAN", "starting_structure": "a calculated one from the Materials Project"}, "values": {"host_band_gap_eV": 2.3, "stable_charges": null, "transition_levels": [{"charges": "+1/0", "above_valence_band_eV": null, "below_conduction_band_eV": null}, {"charges": "0/-1", "above_valence_band_eV": null, "below_conduction_band_eV": null}, {"charges": "-1/-2", "above_valence_band_eV": 1.84, "below_conduction_band_eV": 0.46}], "formation_energy_with_fermi_level_at_valence_band_top_eV": {"+1": null, "0": null, "-1": null, "-2": null, "-3": null}, "formation_energy_with_fermi_level_in_mid_gap_eV": null, "growth_for_these_energies": {"favours_the_defect": "most", "chemical_potentials_from_elements_at_0_K_eV": {"Ta": -3.58}, "in_equilibrium_with": ["elemental Se", "solid Cu₃NbSe₄ from the Materials Project", "solid CuSe from our own calculations"]}, "opposite_growth": {"chemical_potentials_from_elements_at_0_K_eV": {"Ta": -1.2}, "in_equilibrium_with": ["elemental Cu", "solid Cu₃TaSe₄ from the Materials Project", "solid Nb₅Se₈ (structure by analogy)"], "adds_to_formation_energy_eV": 2.38}, "unpaired_electrons": {"+1": 0, "0": 1, "-1": null, "-2": null}}, "ground_state": {"method": "r²SCAN", "program": "our DFT code", "energy_above_hull_meV_per_atom": 0, "magnetic_order": "none"}, "notes_on_the_results": {"notes": ["Charges from +1 to −5 were calculated, in a supercell of 64 atoms whose images lie 11.3 Å apart. There, at one mean-value k-point, away from Γ, VASP relaxed 38 defect structures with PBEsol, and then, with r²SCAN, the best at each charge that the defect held. A relaxation stops, often at its first step in the second functional, once it is predicted to gain under 4 meV more in the first or 8 meV in the second, and that gain is counted. One that runs out of steps may have up to 50 meV left. The size correction (after Kumagai and Oba) uses a static permittivity of 7.0.", "Aligned by the mean electrostatic potential, HSE06's valence-band top lies 0.51 eV below r²SCAN's, and its conduction-band bottom 0.17 eV above r²SCAN's, whose gap is 1.63 eV with the supercell's settings. These values leave out spin–orbit coupling, which narrows the ground state's gap by 0.02 eV. Unless it is said below, a deep level stays put while those edges move, so its depth changes by that edge's shift.", "At a charge of −2, with three unpaired electrons, its 4 nearest Se (at first 2.44 Å away) move about 0.05 Å inwards, and its 6 nearest Cu (at first 2.84 Å away) move about 0.15 Å inwards. At a charge of −1, with two unpaired electrons and 50% of the atoms' spin on two Se and one Cu, its 4 nearest Se (at first 2.44 Å away) move about 0.1 Å inwards, and its 6 nearest Cu (at first 2.84 Å away) move about 0.1 Å inwards. At a charge of 0, with one unpaired electron and 38% of the atoms' spin on one Se, its 4 nearest Se (at first 2.44 Å away) move about 0.1 Å inwards, and its 6 nearest Cu (at first 2.84 Å away) move about 0.15 Å inwards. At a charge of +1, its 4 nearest Se (at first 2.44 Å away) move about 0.15 Å inwards, and its 6 nearest Cu (at first 2.84 Å away) move about 0.15 Å inwards.", "This method gives each carrier all of its band edge's move from r²SCAN to HSE06, or none of it, though a carrier may really take a part. Carriers that several atoms near the defect share are given none, which may leave the calculated state too low at a charge of +1, 0 and −1. So the energy at a charge of +1 or 0 turns on that, and isn't settled. That leaves the list of stable charges and the levels (+1/0) and (0/−1) unsettled.", "With the Fermi level at the conduction-band bottom, Cu on Ta's site and a distant vacancy of Cu together seem to cost less, so there this vacancy may turn into such a pair.", "These numbers aren't settled, and are only for information. The charges that came out stable are +1, 0, −1 and −2. With the Fermi level at the valence-band top, the formation energy came out at 1.38 eV at a charge of +1 and 1.80 eV at 0.", "The size correction reaches 2.7 eV, so the energy at a charge of −3 is less sure. Each charge's spin was chosen at a k-point that splits degenerate levels, and in PBEsol unless another came close there, so a higher one may be the true one.", "Separate calculations, on this crystal or similar ones, suggest that, at a charge of −1, −2, −3, −4 or −5, the vacancy may have a lower structure than this search found, in which an atom of another element has left its own site for the empty one. So the values that this is estimated to change most aren't given, and others may be off by some tenths of an eV. The other values and notes are for the structures that were found, which may persist behind a barrier that wasn't calculated."], "on_the_method": {"known_error": "This sort of defect wasn't checked systematically, but donors' levels deeper than 0.1 eV were 0.4 eV from measured ones on average, and anion vacancies' 0.6 eV; formation energies were 0.5 eV off for Schottky and Frenkel pairs, nearly all in halides, and a like calculation of neutral oxygen vacancies was 0.8 eV off."}}, "run_times": {"this_property": ["Our DFT code, r²SCAN single point (16 atoms, 3×3×3 k-mesh): 14 s on 4 vCPUs (AMD EPYC).", "Our DFT code, HSE06 single point with band energies (16 atoms, 3×3×3 k-mesh, bands at 1 k-point): 56 s on 16 vCPUs (AMD EPYC).", "Our DFT code, r²SCAN single point with band energies (16 atoms, 4×4×4 k-mesh, bands at 4 k-points): 25 s on 4 vCPUs (AMD EPYC).", "Our DFT code, r²SCAN DFPT Γ-point phonons, permittivity and Born charges with their ground state (16 atoms, 4×4×4 k-mesh, further k-points of its own for the field's response): 63 s on 16 vCPUs (AMD EPYC).", "pydefect, finite-size charge corrections, 47 runs: 2 to 4 s each on 4 vCPUs, summing to 1.9 min.", "Its runs, timed or not, include those on the perfect crystal, and any on an element, but not those behind its hull of competing phases."]}}